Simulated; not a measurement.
{"formula": "SrMg6Sn6", "space_group": "Immm", "property": "electric field gradients and quadrupole couplings", "method": {"name": "r²SCAN", "program": "dft", "known_error": "In our tests on 74 crystals, 83 quadrupole couplings of various elements lay typically 10% from the measured ones, and within 25% four times in five, though small ones can be far off."}, "notes": ["The gradients are for atoms at rest. Vzz is the tensor's principal value of largest size. A coupling is the size of eQVzz/h, for the isotope's tabulated quadrupole moment Q (Stone, IAEA, INDC(NDS)-0833, 2021). A site's number counts its element's sites in the structure's order.", "Spin–orbit coupling is left out, which can move the gradients at and beside Sn. In our tests it moved some heavy elements' by next to nothing, and Bi's in Bi₂Se₃ by over half.", "The remaining notes are on the crystal's structure and ground state.", "r²SCAN puts grey tin, the reference for Sn, about 0.1 eV per atom too far below white tin, the metal (against the real difference in Mehl et al., arXiv:2010.07168). So a metal's formation energy can be about 0.1 eV too high for each Sn atom, as our fit to measured intermetallics also finds, with a wide scatter. That changes its energy above the hull only where elemental Sn is a competing phase."], "caution": "Some of these results are doubtful; see the notes after them.", "structure": {"cell": {"a": 6.284, "b": 9.479, "c": 11}, "sites": [["Sr", "2a", 0, 0, 0], ["Mg", "4h", 0, 0.2217, 0.5], ["Mg", "8k", 0.25, 0.25, 0.25], ["Sn", "4g", 0, 0.3482, 0], ["Sn", "4i", 0, 0, 0.3101], ["Sn", "4j", 0.5, 0, 0.1473]], "relaxed_in": "r²SCAN", "starting_structure": "a calculated one from the Alexandria database"}, "values": {"sites": {"Sr": {"Vzz_1e21_V_per_m2": -1.94, "asymmetry": 0.03, "isotope": "87Sr", "quadrupole_coupling_size_MHz": 14.3, "highest_NQR_line_MHz": 2.39}, "Mg1": {"Vzz_1e21_V_per_m2": -0.23, "asymmetry": 0.39, "Vzz_axis": "along c", "isotope": "25Mg", "quadrupole_coupling_size_MHz": 1.11, "highest_NQR_line_MHz": 0.324}, "Mg2": {"Vzz_1e21_V_per_m2": -0.49, "asymmetry": 0.59, "Vzz_axis": "towards a neighbouring Sn", "isotope": "25Mg", "quadrupole_coupling_size_MHz": 2.35, "highest_NQR_line_MHz": 0.667}, "Sn1": {"Vzz_1e21_V_per_m2": -5.39, "asymmetry": 0.52}, "Sn2": {"Vzz_1e21_V_per_m2": 23.8, "asymmetry": 0.51}, "Sn3": {"Vzz_1e21_V_per_m2": -15.7, "asymmetry": 0.8}}}, "ground_state": {"method": "r²SCAN", "program": "dft", "energy_above_hull_meV_per_atom": 119, "magnetic_order": "none"}, "notes_on_the_results": {"notes": ["At Sr, Sn1, Sn2 and Sn3, a coarser mesh of k-points may change the gradient by up to a quarter, or by 0.04 × 10²¹ V/m² where it is small."]}, "run_times": {"this_property": ["r²SCAN single point with electric field gradients, 2 runs (13 atoms): 13 s (576 k-points) and 13 s (288 k-points) on 16 vCPUs."]}}